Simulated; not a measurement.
{"formula": "CeMoO4Cl", "space_group": "Pc", "property": "a calculation that gave no result", "of": "relaxed structure and ground state", "method": {"name": "BEEF-vdW", "program": "VASP 6.6.1", "in_general": "The crystal is relaxed with density functional theory in VASP, a plane-wave PAW code, using BEEF-vdW, a nonlocal van der Waals functional that was trained on molecules, solids and surfaces, with spin. DFT starts from a learned potential's guess (PET-MAD or PET-OMat) where that lies near the starting structure, and from the starting structure too where the guess goes far. A few collinear magnetic orders are tried wherever a moment survives, and the relaxation keeps the starting symmetry unless such an order lowers it. All this is at 0 K, for perfectly ordered crystals, without zero-point energy, spin–orbit coupling or a Hubbard U. VASP gives the energies, forces and stresses, and our own optimiser moves the atoms and the cell, with the stress corrected for the finite cutoff."}, "notes": ["Its times may leave out other runs that it had begun."], "structure": {"relaxed_in": null, "starting_structure": "a measured one from the Crystallography Open Database", "before_relaxation": {"space_group": "Pc", "cell": {"a": 9.551, "b": 5.793, "c": 7.95, "beta": 90.01}, "sites": [["Ce", "2a", 0, 0.0497, 0], ["Ce", "2a", 0.414, 0.4504, 0.2494], ["Mo", "2a", 0.5642, 0.002, 0.0349], ["Mo", "2a", 0.8492, 0.4941, 0.7833], ["O", "2a", 0.4694, 0.2714, 0.5238], ["O", "2a", 0.4751, 0.2634, 0.9682], ["O", "2a", 0.5465, 0.0702, 0.2514], ["O", "2a", 0.6711, 0.4984, 0.2404], ["O", "2a", 0.7446, 0.0269, 0.5009], ["O", "2a", 0.8568, 0.4391, 0.0015], ["O", "2a", 0.9351, 0.2304, 0.2746], ["O", "2a", 0.9403, 0.239, 0.7199], ["Cl", "2a", 0.1822, 0.4896, 0.9986], ["Cl", "2a", 0.2301, 0.0092, 0.2474]]}}, "notes_on_the_results": {"notes": ["The electrons settled in another state when the bands were calculated."]}, "run_times": {"this_calculation": ["The learned potential PET-MAD, first guess at the structure, which DFT may not use (28 atoms): 16 s on 4 vCPUs (AMD EPYC).", "VASP, BEEF-vdW single point, 19 runs: from 12 min (28 atoms, 32 k-points, spin-polarised, light settings) to 4.0 h (28 atoms, 100 k-points, spin-polarised) on 32 vCPUs, summing to 24 h.", "The learned potential PET-OMat, finite-difference Hessian to precondition DFT's relaxation, 6 runs (28 atoms): 13 to 18 s each on 4 vCPUs, summing to 92 s.", "VASP, BEEF-vdW relaxation, unfinished (28 atoms, 48 k-points, spin-polarised): 10 h on 32 vCPUs (AMD EPYC).", "VASP, BEEF-vdW relaxation, 6 runs (28 atoms, spin-polarised): from 36 min (24 k-points, 3 steps) to 7.2 h (24 k-points, 6 steps) on 32 vCPUs (AMD EPYC), summing to 18 h.", "VASP, BEEF-vdW single point with band energies, 3 runs (28 atoms, 100 k-points, bands at 110 k-points, spin-polarised): 78 min to 3.5 h each on 32 vCPUs (AMD EPYC), summing to 8.0 h.", "Together these used 1945 vCPU-hours."]}}